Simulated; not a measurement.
{"formula": "LaRhTe", "space_group": "F-43m", "property": "Pockels effect", "method": {"name": "r²SCAN perturbation theory for χ⁽²⁾, the Raman tensors and the Born charges, and r²SCAN+rVV10 finite displacements for the vibrations at Γ, in a clamped cell at 0 K and at low optical frequency", "program": "The DFT code, with our own scripts for combining those by Veithen, Gonze and Ghosez's formula", "known_error": "In our tests on three crystals whose gaps in r²SCAN are under 1.5 eV, CdSe's r was 0.9 times the measured one, GaAs's 1.4 times, and CuCl's had the wrong sign."}, "notes": ["r is in Voigt's notation, with x, y and z along a, b and c. Symmetry gives the entries that aren't listed, and all change sign in the inverted crystal.", "Each largest value is over all polarisations of the light and directions of the field. The field's sense, which isn't given, is the one that makes r positive, and its parts' signs follow that.", "A field E changes the refractive index n by −n³rE/2.", "A direction in square brackets is a lattice vector's.", "The values leave out spin–orbit coupling.", "The remaining notes are on the crystal's structure and ground state.", "Without spin–orbit coupling, a narrow gap in r²SCAN+rVV10 of a compound of Sb, Te, Hg or Tl can be too wide as well as too narrow."], "caution": "The crystal's structure or ground state is in some doubt; see the notes after the results.", "values": {"largest_r_pm_per_V": 2.12, "largest_n3r_pm_per_V": 121, "largest_n3r_over_the_permittivity_along_the_field_pm_per_V": 5.49, "of_the_largest_r": {"light_polarised": "along [111]", "field": "along [111]", "electrons_part_pm_per_V": -1.91, "ions_part_pm_per_V": 4.03, "clamped_permittivity_along_the_field": 22.1, "vibrations_that_give_most": [{"frequency_cm-1": 89, "part_pm_per_V": 3.74, "kinetic_energy": "67% on Rh and 29% on Te"}]}, "r_pm_per_V": {"r41": -1.83}, "electrons_parts_pm_per_V": {"r41": 1.66}, "ions_parts_pm_per_V": {"r41": -3.49}, "refractive_index": 3.855}, "structure": {"cell": {"a": 6.71}, "sites": [["La", "4a", 0, 0, 0], ["Rh", "4c", 0.25, 0.25, 0.25], ["Te", "4b", 0.5, 0.5, 0.5]], "relaxed_in": "r²SCAN+rVV10", "starting_structure": "a calculated one from the Alexandria database"}, "ground_state": {"method": "r²SCAN+rVV10", "program": "dft", "energy_above_hull_meV_per_atom": 40, "magnetic_order": "none"}, "notes_on_the_results": {"notes": ["The electrons' response keeps r²SCAN's own gap, which is about 0.9 eV on its k-mesh, though a mesh can miss the band edges. The cell is clamped, as above its acoustic resonances, so the part that a piezoelectric strain adds is left out.", "The product n³r is largest for about the same light and field as r.", "The ratio of n³r to the clamped permittivity along the field is largest for about the same light and field as r.", "The remaining notes are on the crystal's structure and ground state.", "Another structure of this formula, one from Alexandria in space group P-6m2, lies 18 meV per atom below the crystal."]}, "run_times": {"this_property": ["r²SCAN DFPT Raman tensors and χ⁽²⁾ with their ground state (3 atoms, 5×5×5 k-mesh, 7×7×7 k-mesh for the density and further k-points of its own for the field's response): 1.9 min on 16 vCPUs (Intel Xeon).", "r²SCAN+rVV10 finite-difference Γ-point phonons with their ground state (3 atoms, 7×7×7 k-mesh): 35 s on 4 vCPUs (Intel Xeon).", "r²SCAN DFPT permittivity and Born charges with their ground state (3 atoms, 7×7×7 k-mesh, further k-points of its own for the field's response): 19 s on 4 vCPUs (AMD EPYC).", "Together these used 35 vCPU-minutes."]}}